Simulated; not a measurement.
{"formula": "UMoO5", "space_group": "Pcca", "property": "relaxed structure and formation energy", "method": {"name": "r²SCAN+U (U = 1 eV on uranium and 2.7 eV on Mo)", "program": "dft", "known_error": "On oxides and halides of Ce and uranium in our tests, it missed measured formation enthalpies by 0.04 eV per atom on average."}, "notes": ["A learned potential took the relaxation's first steps, and DFT finished it. No distortion of lower symmetry was looked for, except any that an order of spins or orbitals brings, so the crystal may be unstable against one.", "The values with spin–orbit coupling rest on a further run, with no atom moved and the spins started along c. All the others leave it out.", "The hull is built from a list of measured and predicted phases of these elements, in the same method. Most of those were relaxed by a learned potential and then loosely by DFT, which in a few left the potential's cell as it was.", "The energies of the metals with a U, and of O₂, F₂ and Cl₂, each have a shift that is fitted to measured formation enthalpies.", "A label such as O1 counts that element's sites, in the structure's order.", "The formation energy is relative to uranium's fitted energy, Mo's fitted energy and O₂'s fitted energy.", "The moments on uranium are the spins alone, without the orbital moment, which opposes the spin and is usually as large or larger. The real moments on uranium, and their order, may be quite different, or they may vanish.", "Uranium has no stable isotope, so this crystal is radioactive.", "Its gap is called direct or indirect in the zone of the magnetic cell, which is twice as large as the crystal's primitive cell and folds its bands.", "The formation energy isn't corrected for spin–orbit coupling.", "The gap in r²SCAN+U may be too narrow, but a U on Mo or W can also open a gap in a crystal that is really a metal.", "r²SCAN+U can choose the wrong magnetic order, or give one to a crystal that really has none."], "caution": "Some of these results are doubtful; see the notes after them.", "values": {"formation_energy_eV_per_atom": -2.754, "energy_above_hull_meV_per_atom": 0, "band_gap_eV": 1.58, "gap_is_direct": false, "least_direct_gap_eV": 1.66, "density_g_per_cm3": 7.02, "volume_Å3_per_atom": 13.99, "magnetic_order": "antiferromagnetic", "kind_of_order_is_decided_in_this_method": true, "net_moment_μB_per_formula_unit": 0.0, "band_gap_with_spin_orbit_eV": 1.45, "dimensions_of_bonding": 3, "is_polar": false, "nearest_neighbours_Å": {"Mo–O": 1.69, "U–O": 2.07}, "neighbours": {"U": "7 O at 2.07 to 2.40 Å [UO₇ pentagonal bipyramid]", "Mo": "6 O (1 at 1.69, 4 at 1.97 to 2.00 and 1 at 2.44 Å) [MoO₆ octahedron, uneven bonds, angles 77 to 103°]", "O1": "2 Mo at 1.69 and 2.44 Å (180° apart)", "O2": "2 Mo at 1.97 Å (149° apart) and 1 U at 2.40 Å", "O3": "2 U at 2.07 Å (178° apart)", "O4": "1 Mo at 2.00 Å and 2 U at 2.19 and 2.37 Å"}, "shortest_distances_of_other_pairs_Å": {"U–Mo": 3.49, "U–U": 3.73, "Mo–Mo": 3.8}, "lowest_mixture_of_other_formulas": [{"formula": "UMo2O8", "space_group": "C2/c", "share_of_atoms": 0.524, "formation_energy_eV_per_atom": -2.454, "structure_is_from": "the Materials Project"}, {"formula": "U2O5", "space_group": "C2/c", "share_of_atoms": 0.333, "formation_energy_eV_per_atom": -3.477, "structure_is_by_analogy": true}, {"formula": "MoO2", "space_group": "P4_2/mnm", "share_of_atoms": 0.143, "formation_energy_eV_per_atom": -2.052, "structure_is_from": "the Materials Project"}], "energy_above_that_mixture_meV_per_atom": -17}, "measured": ["Measured at 293 K: a = 7.349 Å, b = 4.125 Å and c = 12.746 Å (D'yachenko et al., Acta Crystallographica B, 1996; COD 2101621). The relaxed volume is 1.4% larger. In the measured cell, the relaxed fractional coordinates put every atom within 0.05 Å of its measured place.", "Measured: volume 13.80 Å³/atom (293 K, diffraction)."], "structure": {"cell": {"a": 7.376, "b": 4.138, "c": 12.831}, "sites": [["U", "4d", 0.25, 0, 0.0216], ["Mo", "4c", 0, 0.1086, 0.25], ["O", "4c", 0, 0.518, 0.25], ["O", "4d", 0.25, 0, 0.2089], ["O", "4e", 0.25, 0.5, 0.0246], ["O", "8f", 0.0418, 0.011, 0.4005]], "relaxed_in": "r²SCAN+U (U = 1 eV on uranium and 2.7 eV on Mo)", "before_relaxation": {"source": "a measured one from the Crystallography Open Database", "space_group": "Pcca", "cell": {"a": 7.349, "b": 4.125, "c": 12.746}, "sites": [["U", "4d", 0.25, 0, 0.0242], ["Mo", "4c", 0, 0.1069, 0.25], ["O", "4c", 0, 0.508, 0.25], ["O", "4d", 0.25, 0, 0.2122], ["O", "4e", 0.25, 0.5, 0.0265], ["O", "8f", 0.0439, 0.002, 0.4006]]}}, "notes_on_the_results": {"notes": ["Through its 7 O, U shares edges with 2 U and 2 Mo, and corners with 2 U and 2 Mo. Through its 6 O, Mo shares edges with 2 U, and corners with 2 U and 4 Mo (Mo–O–Mo 149 to 180°).", "Another structure of this formula, one from our own calculations in space group P222_1, is level with the crystal, and has nearly the same volume.", "In rougher runs, whose k-points may differ, another magnetic order lies only 0.2 meV per U or Mo atom below the one that is given, and has a gap in r²SCAN+U that is about 0.5 eV narrower.", "Occupations of the f and d shells' natural orbitals, out of 1 for each spin, with U = 2.7 eV on Mo and 1 eV on uranium: U, majority 0.99, 0.28, 0.17, 0.16, 0.11, 0.08, 0.05 and minority 0.20, 0.13, 0.12, 0.10, 0.08, 0.05, 0.02; Mo, majority 0.95, 0.40, 0.37, 0.36, 0.35 and minority 0.37, 0.35, 0.33, 0.31, 0.18. These 5f orbitals are found without spin–orbit coupling, which would mix them, so the real states are combinations of them.", "The electrons with a U may settle in several states, and this is the lowest that a search found in this cell.", "Its band edges weren't searched for again with spin–orbit coupling, so its gap with that may be too wide."]}, "run_times": {"relaxation_and_ground_state": ["The learned potential PET-OMat, first guess at the structure, which DFT may not use (28 atoms): 9 s on 4 vCPUs (Intel Xeon).", "r²SCAN+U single point, 12 runs (28 atoms): from 47 s (30 k-points, light settings) to 99 s (36 k-points, spin-polarised, light settings) on 4 vCPUs (AMD EPYC), summing to 16 min.", "r²SCAN+U single point, 39 runs (spin-polarised): from 19 s (28 atoms, 30 k-points, light settings) to 5.2 min (56 atoms, 75 k-points) on 16 vCPUs (AMD EPYC), summing to 31 min.", "r²SCAN+U search for the lowest filling of the orbitals, 2 runs (spin-polarised, light settings): 51 s (28 atoms, 6 k-points) and 1.7 min (56 atoms, 4 k-points) on 4 vCPUs (AMD EPYC).", "r²SCAN+U relaxation, 3 runs (spin-polarised): from 2.5 min (28 atoms, 30 k-points, 8 steps) to 9.4 min (56 atoms, 18 k-points, 9 steps) on 16 vCPUs (AMD EPYC), summing to 21 min.", "r²SCAN+U single point with band energies, 4 runs (56 atoms, spin-polarised): from 2.6 min (8 k-points, bands at 15 k-points) to 11 min (75 k-points, bands at 50 k-points) on 16 vCPUs (AMD EPYC), summing to 29 min.", "r²SCAN+U+SOC single point with band energies (56 atoms, 8 k-points, bands at 15 k-points): 13 min on 32 vCPUs (AMD EPYC).", "Together these used 29 vCPU-hours."]}}